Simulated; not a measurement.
{"formula": "Ba2CuZnSn2", "space_group": "P-6m2", "property": "orbital make-up of the electronic states", "method": {"name": "r²SCAN, with Löwdin's projections of the states", "program": "our DFT code", "known_error": "In our tests on 61 crystals, our DFT code and VASP agreed within 0.05 eV on a centre and 1 point on a share nine times in ten, but another choice of orbitals often changes a share by 10 to 60% of itself, and typically moves a centre by 0.1 eV, or by 0.3 for an early metal's d and 0.7 for a metal's p."}, "notes": ["Our DFT code projects the states on free atoms' orbitals, made orthogonal by Löwdin's method, and our own script averages over energy, so counts and shares are approximate.", "A shell's centre is the mean energy of the middle 80% of its filled states, over all its element's atoms, and its marks are the means around their 10% and 90% points. Its count includes its share of the bonds, so a formally empty shell has one too.", "In our tests against measurement (in arXiv:1505.05245 and arXiv:2007.11150), r²SCAN put the d states of Zn and Cd 1.6 to 3.2 eV too high.", "Energies are from the Fermi level, and states are counted down to −12 eV, or −17 for Ba 5p, Zn 3d, Sn 5s and Sn 5p. A shell may have gaps between its marks, so its centre is a mean and needn't be a level. Weight in a distant band can pull a mark far out, and the centre too.", "Densities of states are of both spins, and are converged to about 5%, except beside narrow peaks and in dips. Those at the Fermi level are averaged over about 0.1 eV, so beside a steep edge they take in its tail.", "The rest of the states lies in shells that aren't named, such as most elements' outer s, or in no orbital, as between the atoms. Most metals' empty p shells aren't projected on, so their neighbours' counts and shares take in part of that weight.", "The empty d shell of Ba is projected on for the shares, and not for the counts.", "The d shell of Ba is wide enough to take in part of the neighbours' states, so its weight at the Fermi level can be too high.", "These states are calculated without spin–orbit coupling, which would split Ba 5p and Sn 5p."], "values": {"filled_shells": {"Ba 5p": {"electrons_per_atom": 6.0, "centre_eV": -13.57, "lower_mark_eV": -13.7, "upper_mark_eV": -13.5}, "Cu 3d": {"electrons_per_atom": 9.8, "centre_eV": -2.51, "lower_mark_eV": -2.9, "upper_mark_eV": -2.1}, "Zn 3d": {"electrons_per_atom": 10.0, "centre_eV": -7.19, "lower_mark_eV": -7.5, "upper_mark_eV": -6.9}, "Sn 5s": {"electrons_per_atom": 1.7, "centre_eV": -6.86, "lower_mark_eV": -8.0, "upper_mark_eV": -3.4}, "Sn 5p": {"electrons_per_atom": 4.0, "centre_eV": -1.41, "lower_mark_eV": -4.1, "upper_mark_eV": -0.2}}, "states_at_the_fermi_level_per_eV_per_atom": 0.37, "mean_states_per_eV_per_atom_in_ranges_from_the_fermi_level": {"−1.5 to 0 eV": 0.75, "−0.3 to 0 eV": 0.83, "0 to 0.3 eV": 0.25, "0 to 1.5 eV": 0.42}, "shares_at_the_fermi_level_percent": {"Sn 5p": 63, "Ba 5d": 21, "Cu 3d": 6, "Sn 5s": 1, "the rest": 8}, "states_at_the_fermi_level_per_eV_per_atom_of_its_element": {"Ba 5d": 0.23, "Cu 3d": 0.14, "Zn 3d": 0.01, "Sn 5s": 0.012, "Sn 5p": 0.69}}, "structure": {"cell": {"a": 4.601, "c": 10.169}, "sites": [["Ba", "2g", 0, 0, 0.2421], ["Cu", "1c", "1/3", "2/3", 0], ["Zn", "1f", "2/3", "1/3", 0.5], ["Sn", "1d", "1/3", "2/3", 0.5], ["Sn", "1e", "2/3", "1/3", 0]], "relaxed_in": "r²SCAN", "starting_structure": "a calculated one from the Open Quantum Materials Database"}, "ground_state": {"method": "r²SCAN", "program": "our DFT code", "energy_above_hull_meV_per_atom": 66, "magnetic_order": "none"}, "notes_on_the_results": {"notes": ["Within 1.5 eV of the Fermi level the density of states, per eV and atom and averaged over about 0.1 eV, is highest (1.25) at −0.45 eV. It stays above half of that from −0.62 to −0.08 eV. Within 1.5 eV of the Fermi level it is lowest (0.20) at +0.40 eV."]}, "run_times": {"this_property": ["Our DFT code, r²SCAN single point with density of states, 2 runs (6 atoms, 324 k-points, 2,023-point k-mesh for the density of states): 76 s each on 4 vCPUs (Intel Xeon).", "Of these, the runs added for the analysis of the shells (methods run: r²SCAN) used 5.1 vCPU-minutes.", "Of these, the runs added for the analysis of the Fermi level (methods run: r²SCAN) used 5.1 vCPU-minutes.", "A calculation may also rest on runs that weren't added for it."]}}